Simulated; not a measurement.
{"formula": "Sc4CoPd2Ag", "space_group": "R-3m", "property": "Bader charges", "method": {"name": "r²SCAN, with Bader's analysis of the density", "program": "our DFT code", "known_error": "In our tests on over 100 crystals, our DFT code's and VASP's mean charges of an element differed by 0.01 e in the median, and by about 0.3 e at most, in perchlorates, where our DFT code's match a calculation with all the electrons."}, "notes": ["A Bader charge is not an oxidation state: in a salt it's usually smaller, and in an alloy it also counts how the atoms share the space.", "Our own script averages the atoms' charges, and gives any maximum of the density on a bond between two like atoms of a non-metal or metalloid to those atoms.", "Electrons between the atoms, as in an electride, count as an atom's unless the density has a maximum there.", "The remaining notes are on the crystal's structure and ground state.", "r²SCAN puts the magnetic metals Cr, Fe and Co too low in energy beside many of their compounds, so one that has been made can seem unstable, most of all where that element is among its competing phases.", "r²SCAN can give a metal moments that are too large, or that the real one lacks, and can choose the wrong order."], "structure": {"cell": {"a": 4.655, "c": 22.853}, "sites": [["Sc", "6c", 0, 0, 0.1195], ["Sc", "6c", 0, 0, 0.3705], ["Co", "3a", 0, 0, 0], ["Pd", "6c", 0, 0, 0.2498], ["Ag", "3b", 0, 0, 0.5]], "relaxed_in": "r²SCAN", "starting_structure": "a calculated one from the Alexandria database"}, "values": {"mean_charges_e": {"Sc": 1.54, "Co": -1.35, "Pd": -1.81, "Ag": -1.22}, "mean_basin_volumes_Å3": {"Sc": 11.2, "Co": 21.5, "Pd": 26.2, "Ag": 24.3}}, "ground_state": {"method": "r²SCAN", "program": "our DFT code", "energy_above_hull_meV_per_atom": 34, "magnetic_order": "antiferromagnetic"}, "run_times": {"this_property": ["Our DFT code, r²SCAN single point with Bader charges, 2 runs (16 atoms, 392 k-points, spin-polarised): 38 s each on 16 vCPUs (AMD EPYC)."]}}